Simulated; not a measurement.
{"formula": "VSe4At", "space_group": "C2/c", "property": "band gap", "method": {"name": "HSE06, without phonons or spin–orbit coupling", "program": "dft", "known_error": "In our tests HSE06 left no gap in two magnets that are measured to have one of about 1 eV or more."}, "notes": ["The calculation keeps the crystal's symmetry, so it could miss a gap that needs orbitals or charges to order, or atoms to pair.", "The remaining notes are on the crystal's structure and ground state.", "Nearly all the compounds of At from which the hull is built are copies of like elements' compounds, so a missing competing phase is likelier than usual.", "Spin–orbit coupling, left out unless a result names it, is strong in At. In our r²SCAN tests it raised four astatides' formation energies by 0.2 eV per At atom, lowered KAtF₄'s by as much, and narrowed the astatides' gaps by up to 0.9 eV.", "Without a U, r²SCAN+rVV10 can turn an insulating sulfide or selenide with moments into a metal, as r²SCAN did GaV₄S₈ in our tests, though most such metals had no gap in HSE06 either.", "r²SCAN+rVV10 can give a metal moments that are too large, or that the real one lacks, and can choose the wrong order."], "caution": "The crystal's structure or ground state is in some doubt; see the notes after the results.", "structure": {"cell": {"a": 9.975, "b": 11.194, "c": 6.399, "beta": 108.66}, "sites": [["V", "4e", 0, 0.0007, 0.25], ["Se", "8f", 0.0547, 0.1711, 0.5291], ["Se", "8f", 0.1778, 0.1028, 0.0892], ["At", "4e", 0, 0.4781, 0.25]], "relaxed_in": "r²SCAN+rVV10", "starting_structure": "a guess, made by putting other elements into another crystal's structure, with its cell estimated from like compounds, by learned potentials and a fit to DFT's volumes"}, "values": {"band_gap_eV": 0.0}, "ground_state": {"method": "r²SCAN+rVV10", "program": "dft", "energy_above_hull_meV_per_atom": 16, "band_gap_eV": 0.0, "band_gap_with_spin_orbit_eV": 0.0, "magnetic_order": "ferrimagnetic", "kind_of_order_is_decided_in_this_method": false}, "notes_on_the_results": {"notes": ["Neither spin has a gap at the Fermi level in HSE06.", "The remaining notes are on the crystal's structure and ground state.", "In its magnetic order, a distortion shifts atoms by up to 0.07 Å, which is averaged out in the structure that is given.", "Spin–orbit coupling takes the ground state's density of states at the Fermi level from 0.18 to 0.12 per eV per atom."]}, "run_times": {"this_property": ["HSE06 single point with band energies (24 atoms, 18 k-points, bands at 16 k-points, spin-polarised): 8.9 min on 32 vCPUs (Intel Xeon).", "PBEsol+U single point, 4 runs (24 atoms, 6 k-points, spin-polarised): 70 to 82 s each on 4 vCPUs (Intel Xeon), summing to 5.1 min.", "PBEsol+U search for the lowest filling of the orbitals (24 atoms, 6 k-points, spin-polarised, light settings): 3.0 min on 4 vCPUs (Intel Xeon).", "HSE06 single point (24 atoms, 18 k-points, spin-polarised): 4.6 min on 32 vCPUs (Intel Xeon).", "Together these used 7.7 vCPU-hours."]}}